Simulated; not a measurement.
{"title": "A matched pair for the selective deposition of SiGe or Ge: GeH₄, with no inhibitor, on H-terminated Ge and on SiO₂", "precursor": "GeH₄ [germane]", "series": ["Selective deposition: GeH₄ [germane], with no inhibitor, on two surfaces. The first is each member in turn, and the second is amorphous SiO₂ with 4.1 OH per nm²", "Selective deposition: each precursor, with no inhibitor, on two surfaces. The first is Ge(100)-(2×1), with one H on each dimer atom, and the second is amorphous SiO₂ with 4.1 OH per nm²"], "method": "Plane-wave PAW DFT, on periodic slabs. Learned potentials quenched any glass and proposed the poses and paths, and r²SCAN+rVV10 refined the lowest, so it gives the structures, bond lengths and charges. The other functionals' energies are single points on those structures, with hybrids only where the slab has a gap. A lower pose or path may exist, and only a few sorts of first reaction were searched.", "known_errors": "Such calculations failed our test of whether they predict a measured selectivity. A kinetic rule, which we fixed beforehand, turned their energies into a call of growth on one surface, on the other, or with no selectivity. It was right for 22 of 50 published cases (44%), where always saying “no selectivity” is right for 25. Of the 25 selective cases it got 6 and had 3 backwards, and it called 9 of the other 25 selective. Where all the functionals agreed it was right for 19 of 38. On 24 further cases it got 11, as does that same guess. This tests the slabs, the energies and that rule together, and says nothing of any one energy's accuracy. The simpler comparisons of rates that are given here weren't tested themselves, and neither they nor the methods' agreement should be read as a forecast of whether or where a film grows. Each surface is one small, ideal patch, which is taken to stay as it is. A rate is that of the most reactive site that was found, however scarce, so a face with few such sites can seem as reactive as one with many. Steps, grain boundaries, dirt, later reactions, the precursor's decomposition in the gas and the growth of nuclei are left out, so a ratio of first steps' rates isn't a film's selectivity. This method's transition states missed our check against measurements: r²SCAN+rVV10 put 18 of 19, mostly of small molecules on silicon and metals, lower against the gas than experiments do, and was off by 0.38 eV on average (76% of their mean size, or 3.7 decades in a rate at 250 °C), and rev-vdW-DF2 by 0.30 eV (59%). A second check judged r²SCAN+rVV10's mean errors by pass marks that we fixed beforehand. Its measurements are mostly of small molecules, and its desorptions mostly of weakly bound ones, near 200 K. The 55 free-energy barriers to desorption from metals were 22% off, mostly too high, which passes, but is no better than guessing one value for all (rev-vdW-DF2 was 30% off, mostly too low, and misses). Without Au and Ag r²SCAN+rVV10's error is 32%, which would miss. The 31 on bare oxides and graphite were 18% off, which passes (rev-vdW-DF2 was 29% off, and misses). The 20 prefactors of desorption were 1.5 decades off, mostly too high, which only just passes, but is no better than guessing one value for all. The 16 free-energy barriers to a first reaction on metals were 26% off, mostly too low, which misses (rev-vdW-DF2 was 26% off, mostly too low, and misses). The 14 free-energy barriers to a layer's decomposition on metals were 51% off, mostly too high, which misses, and is no better than guessing one value for all (rev-vdW-DF2 was 50% off, and misses). The worst was four times too high, in a perfect layer that left its fragments no free site, and 3 more layers gave no value. The 10 chances that a precursor reacts at a collision were 4.2 decades off, too high in 8, which misses, and is no better than guessing one value for all (rev-vdW-DF2 was 4.0 decades off, too high in 8, and misses). About half of those references are our estimates from the dose that saturates a face, whereas the calculation is for its best site. The 12 chances that H₂ or CH₄ reacts at a collision with a metal were 1.6 decades off, too high in 12, which passes (rev-vdW-DF2 was 1.0 decades off, too high in 10, and passes). The 43 full layers' densities were 27% off, which misses. On metals the outcome was right for 42 of 43 molecules that react on heating, and 18 of 27 that leave whole, which misses. Another 5 of its slowest cases hadn't ended. No rate was checked for a precursor of Mo, Ru or Hf, on a native oxide, or for any precursor on a layer. Our H-terminated Ge(100) is taken to keep all its H, but a dimer's loss of H₂ costs only 1.3 eV on average in r²SCAN+rVV10. So a hot face has some bare dimers, whose reactions are left out, and can outweigh those that are given. The SiO₂ slab isn't in its lowest form. The values here count from the slab as it was prepared, unless they say otherwise.", "definitions": "Energies are electronic ones, in eV, with no zero-point term. A binding energy, a top and a reaction energy count from the surface and the molecule apart, and are negative where they lie lower. A reaction's top is its highest saddle, or what stands in for one, and its products may lie higher still. Its barrier is that top above the whole molecule's bound state, as it's given. No barrier was searched between that state and the gas or a path's start, so the desorption barrier is taken as the binding's size. A reaction's values are those of the site where its path was followed, and its product may lie lower at another. A table of the fastest reaction's rates takes each method's own fastest at each temperature. A star marks what is bound to the surface, and ·H a molecule or ligand that has taken up a hydrogen.", "rates": {"about": "Rates are by transition-state theory, from each named method's energies on r²SCAN+rVV10's structures, with a value for each temperature. The spread is the range of the methods' logarithms. rev-vdW-DF2 and optB88-vdW are close kin, so their agreement shows little. Gases are ideal, with their translation, rigid rotation, symmetry number and spin. Calculated vibrations are r²SCAN+rVV10's harmonic ones, of the whole molecule and of the surface's light atoms that it engages. A small imaginary one counts as real, and any under 50 cm⁻¹ is raised to that. Estimated vibrations come from a rule of ours, which turns a gas's rigid motions into soft vibrations and is fitted to calculated ones, so their prefactors are only typical ones. On 919 calculated states, most of them outside that fit, it misses the free energy's thermal part by 12% on average (about 13-fold in a rate at 280 °C), and by far more with bulky ligands, so it's shifted to match a like calculated state where there is one. Every site is taken to cover 0.2 nm², to match the calculated one, to ignore its neighbours and to trap each molecule that strikes it while it's empty. Desorption follows from that by detailed balance. “At once” marks a constant over kT/h, about 10¹³ s⁻¹, where this theory fails and no spread is given. A reaction's rate is how fast an unreacted site is converted for good, if that were its only reaction. A product can fall back until its by-product leaves, or until a further step uses it up, which is assumed to take a second. Only the time that a site spends unreacted is counted, so a rate can exceed that step's. The rate includes the wait for a molecule, so it can't exceed the collisions, and methods that all reach that limit may still differ on the barrier. Tunnelling, other conformers and a weakly bound molecule's free gliding are left out, so the spread isn't the whole error. These are single steps on an ideal face, and not rates of growth.", "celsius": [400, 500, 600], "pressures_Pa": {"precursor": 10}}, "surfaces": {"H-terminated Ge": {"is": "Ge(100)-(2×1), with one H on each dimer atom", "slab's_band_edges_from_the_vacuum_eV": {"r²SCAN+rVV10": {"highest_filled": -4.93, "lowest_empty": -3.54}, "HSE06-D3(BJ)": {"highest_filled": -5.11, "lowest_empty": -3.32}}}, "SiO₂": {"is": "amorphous SiO₂ with 4.1 OH per nm²", "note": "This is one patch of 1.5 nm² of one glass, whose sites differ from each other and from other patches'. It has strained small rings, and hollows about 5 Å deep.", "its_form_here": "These are the values of another form of the surface, 0.02 eV below the prepared one in r²SCAN+rVV10, to which it relaxed once a molecule was taken off.", "slab's_band_edges_from_the_vacuum_eV": {"r²SCAN+rVV10": {"highest_filled": -7.92, "lowest_empty": -1.73}, "HSE06-D3(BJ)": {"highest_filled": -8.86, "lowest_empty": -1.55}}}}, "precursor_on_the_clean_surfaces": {"H-terminated Ge": {"cell": "1.28 nm², 80 atoms before the gas, 2×2 k-points and 510 eV", "whole_molecule": {"held_by": "no bond or hydrogen bond, going by distances", "shortest_distances_Å": {"its Ge to the face's H": 3.06}, "binding_energy_eV": {"r²SCAN+rVV10": -0.21, "rev-vdW-DF2": -0.19, "optB88-vdW": -0.27, "HSE06-D3(BJ)": -0.32, "ωB97M-V": -0.28, "spread": "0.13 eV (62%)"}, "vibrations": "calculated", "desorption": {"log10_rate_constant_per_second": {"r²SCAN+rVV10": ["at once", "at once", "at once"], "rev-vdW-DF2": ["at once", "at once", "at once"], "optB88-vdW": [12.8, 12.9, 13.0], "HSE06-D3(BJ)": [12.4, 12.6, 12.7], "ωB97M-V": [12.7, 12.8, 12.9]}}}, "fastest_reaction_by_r²SCAN+rVV10_at_500_C": {"equation": "Ge–H* + GeH₄ → Ge–GeH₃* + H₂", "sort": "exchange of its H with the face's Ge–H", "lengths_at_its_top_Å": {"Ge–H, parting": 2.01, "H–H, forming": 0.84, "Ge–Ge, forming": 3.82}, "barrier_eV": {"r²SCAN+rVV10": 1.84, "rev-vdW-DF2": 1.56, "optB88-vdW": 1.57, "HSE06-D3(BJ)": 1.86, "ωB97M-V": 2.31, "spread": "0.75 eV (41%)"}, "top_eV": {"r²SCAN+rVV10": 1.63, "rev-vdW-DF2": 1.37, "optB88-vdW": 1.3, "HSE06-D3(BJ)": 1.54, "ωB97M-V": 2.03, "spread": "0.73 eV (45%)"}, "reaction_energy_with_the_by_product_in_the_gas_eV": {"r²SCAN+rVV10": -0.43, "rev-vdW-DF2": -0.48, "optB88-vdW": -0.54, "HSE06-D3(BJ)": -0.53, "ωB97M-V": -0.39, "spread": "0.15 eV (35%)"}, "desorption_barrier_of_the_by_product_eV": {"r²SCAN+rVV10": 0.03, "rev-vdW-DF2": 0.03, "optB88-vdW": 0.05, "HSE06-D3(BJ)": 0.05, "ωB97M-V": 0.05, "spread": "0.02 eV"}, "vibrations": "calculated", "log10_prefactor_per_second_at_500_C": 12.2}, "log10_rate_of_the_fastest_reaction_per_site_per_second": {"r²SCAN+rVV10": [-10.3, -8.6, -7.3], "rev-vdW-DF2": [-8.3, -6.9, -5.8], "optB88-vdW": [-7.8, -6.5, -5.4], "HSE06-D3(BJ)": [-9.6, -8.0, -6.8], "ωB97M-V": [-13.2, -11.2, -9.6], "spread": [5.4, 4.7, 4.2]}, "other_reactions": [{"equation": "GeH₄ → GeH₃* + H*", "r²SCAN+rVV10": {"top_eV": 1.74, "reaction_energy_eV": -0.29}, "notes_on_the_results": {"doubts": ["At 500 °C its product mostly falls back."]}}]}, "SiO₂": {"cell": "1.45 nm², 101 atoms before the gas, 1×1 k-points and 540 eV", "whole_molecule": {"held_by": "no bond or hydrogen bond, going by distances", "shortest_distances_Å": {"its Ge to the face's O": 3.25}, "bader_charge_of_the_bound_molecule_e": 0.02, "binding_energy_eV": {"r²SCAN+rVV10": -0.32, "rev-vdW-DF2": -0.29, "optB88-vdW": -0.42, "HSE06-D3(BJ)": -0.41, "ωB97M-V": -0.36, "spread": "0.13 eV (41%)"}, "vibrations": "calculated", "desorption": {"log10_prefactor_per_second_at_500_C": 13.8, "log10_rate_constant_per_second": {"r²SCAN+rVV10": [12.7, 12.8, 12.9], "rev-vdW-DF2": [12.9, 13.0, 13.1], "optB88-vdW": [11.9, 12.1, 12.3], "HSE06-D3(BJ)": [12.0, 12.2, 12.4], "ωB97M-V": [12.3, 12.5, 12.7], "spread": [1.0, 0.9, 0.8]}}}, "fastest_reaction_by_r²SCAN+rVV10_at_500_C": {"equation": "O–H* + GeH₄ → O–GeH₃* + H₂", "sort": "exchange of its H with the face's O–H", "lengths_at_its_top_Å": {"O–H, parting": 1.84, "Ge–H, parting": 2.18, "H–H, forming": 0.78, "Ge–O, forming": 2.75}, "barrier_eV": {"r²SCAN+rVV10": 1.7, "rev-vdW-DF2": 1.58, "optB88-vdW": 1.61, "HSE06-D3(BJ)": 1.82, "ωB97M-V": 1.8, "spread": "0.24 eV (14%)"}, "top_eV": {"r²SCAN+rVV10": 1.38, "rev-vdW-DF2": 1.29, "optB88-vdW": 1.19, "HSE06-D3(BJ)": 1.41, "ωB97M-V": 1.44, "spread": "0.25 eV (18%)"}, "reaction_energy_with_the_by_product_in_the_gas_eV": {"r²SCAN+rVV10": -0.23, "rev-vdW-DF2": -0.19, "optB88-vdW": -0.32, "HSE06-D3(BJ)": -0.18, "ωB97M-V": -0.24, "spread": "0.14 eV (61%)"}, "desorption_barrier_of_the_by_product_eV": {"r²SCAN+rVV10": 0.06, "rev-vdW-DF2": 0.05, "optB88-vdW": 0.08, "HSE06-D3(BJ)": 0.07, "ωB97M-V": 0.07, "spread": "0.03 eV"}, "vibrations": "calculated", "log10_prefactor_per_second_at_500_C": 11.3}, "log10_rate_of_the_fastest_reaction_per_site_per_second": {"r²SCAN+rVV10": [-9.4, -8.0, -6.9], "rev-vdW-DF2": [-8.7, -7.4, -6.3], "optB88-vdW": [-7.9, -6.7, -5.7], "HSE06-D3(BJ)": [-9.6, -8.2, -7.0], "ωB97M-V": [-9.8, -8.3, -7.2], "spread": [1.9, 1.6, 1.5]}, "other_reactions": [{"equation": "GeH₄ → GeH₃* + H*, with the H going to the face's O, opening one of the face's Si–O bonds", "r²SCAN+rVV10": {"top_eV": 2.11, "reaction_energy_eV": 0.47}, "notes_on_the_results": {"doubts": ["At 500 °C its product mostly falls back."]}}]}}, "comparison": {"about": "These are calculated steps on ideal slabs, and no forecast of whether or where a film grows, even where the methods agree. A rule that we built on such steps called 22 of 50 published cases of selective deposition rightly (44%), where always saying “no selectivity” gets 25. What follows comes from the same states as the rates above. The precursor's uptake is how often an empty site gains it for at least a second. Where the bound molecule stays that long, every collision is assumed to count, less any that a calculated saddle before that state turns back. Otherwise it's the collisions times the chance of its likeliest reaction that leaves its central atom there. It has a range where a product can fall back or carry that atom off, or where the whole molecule, if it ignored its neighbours, would fill most sites but leaves within a second, as the further step that uses that state up takes a second or no time. Where r²SCAN+rVV10 has a by-product leave within that second, its calculated exit is the further step, and gives no range.", "log10_of_the_precursor's_uptake_on_H-terminated Ge_over_that_on_SiO₂": {"r²SCAN+rVV10": [-0.9, -0.6, -0.4], "rev-vdW-DF2": [0.4, 0.5, 0.5], "optB88-vdW": [0.1, 0.2, 0.3], "HSE06-D3(BJ)": [0.0, 0.1, 0.2], "ωB97M-V": [-3.4, -2.9, -2.4], "spread": [3.8, 3.4, 2.9]}, "at_500_C": "By r²SCAN+rVV10, on H-terminated Ge the precursor is taken up by reacting (Ge–H* + GeH₄ → Ge–GeH₃* + H₂), at about 10^-9 s⁻¹. On H-terminated Ge every H is taken to stay, but some may leave as H₂ at this temperature, and the uptake at the freed atoms, which is left out, could be far faster and so overturn any lead of the other face's. On SiO₂ the precursor is taken up by reacting (O–H* + GeH₄ → O–GeH₃* + H₂), at about 10^-8 s⁻¹. Its calculated uptake is within tenfold on the two by r²SCAN+rVV10, rev-vdW-DF2, optB88-vdW and HSE06-D3(BJ), but at least tenfold faster on SiO₂ by ωB97M-V. It's under 10^-4 s⁻¹ on both by all 5 methods."}, "run_times": {"about": "Measured hours of all the calculations that this pair draws on, most of which other records share. A card is a GPU.", "programs": ["dft", "dft", "PET-MAD-S 1.6.0", "simple-dftd3 1.7"], "r²SCAN+rVV10": {"core_hours": 173.02}, "rev-vdW-DF2": {"core_hours": 7.36}, "optB88-vdW": {"core_hours": 7.45}, "HSE06-D3(BJ)": {"core_hours": 46.32}, "ωB97M-V": {"core_hours": 171.71, "card_hours": 0.01}, "searches, and other runs": {"core_hours": 98.85, "card_hours": 0.09}}}